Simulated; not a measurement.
{"series": "on hydroxylated α-Al₂O₃(0001), with 15.3 bridging OH per nm²: Al(iBu)₃ loses one iBu after another, the first as it arrives from the gas", "what_changes": "the number of ligands already lost", "about": "These values are gathered from the members' own records, and the series may have further members that aren't given here. A pair of members is compared in the methods that have both. The methods disagree on it if two put it in opposite orders, each by more than any stated margin, and it's otherwise too close to tell if one is within that margin. Signs are counted likewise. A percentage is null where the mean size is within the margin. Agreement between methods doesn't show that they're right.", "quantities": [{"quantity": "the barrier from the lowest earlier minimum on the surface to the saddle, in eV", "methods_and_checks": ["Plane-wave PAW DFT on slabs in VASP 6.6.1, with no zero-point terms. A learned potential proposed the structures, r²SCAN+rVV10 converged them, and any other method is a single point on those. This sort of step missed our check against measurements. Against 4 measured apparent activation energies, of silanes with silica's OH and of water with Al–CH₃, with zero-point terms added, r²SCAN+rVV10 was off by 0.27 eV on average (31% of their mean size), and too low in 2. On the same structures the error was 0.26 eV (30%) in HSE06-D3(BJ), 0.28 eV (33%) in rev-vdW-DF2, 0.48 eV (56%) in RPBE. Of 5 differences over 0.3 eV between those cases, r²SCAN+rVV10 had the right sign in 3, and was off by 0.45 eV (55%) on average. One reference was measured in supercritical CO₂, and one is our slope through two measured rates. No barrier of a metal precursor, or on a nitride, was checked. As a rough test of energies, one molecule's ligand exchanges in r²SCAN+rVV10 released this share of a whole cycle's measured heat, which includes the film's condensation: 72% for Al₂O₃. These checks, and any counts of repeated searches, are from calculations in our DFT code, another code. On our DFT code's structures for 81 cases, VASP's barriers and energies differed from that code's by a mean 0.016 eV in r²SCAN+rVV10 (1.4% of their mean size), by 0.009 eV or less in HSE06-D3(BJ) and RPBE (under 1%), and by 0.031 eV in rev-vdW-DF2 (3%). In the 38 quickest of 64 cases that were repeated whole, r²SCAN+rVV10's values differed by a median 0.013 eV (1%). But three of those searches ended with another path or site, and had values up to fourfold, or 1.5 eV, apart. RPBE has no dispersion term, so can put a state that dispersion binds, as it does a large adsorbed molecule, far too high. The methods' agreement is therefore also counted without it."], "members": [{"member": "0", "r²SCAN+rVV10": 0.81, "HSE06-D3(BJ)": 0.85, "rev-vdW-DF2": 0.78, "RPBE": 0.96}, {"member": "1", "r²SCAN+rVV10": 0.79, "HSE06-D3(BJ)": 0.86, "rev-vdW-DF2": 0.73, "RPBE": 0.74}], "agreement": {"margin": 0.03, "all methods but RPBE": {"on_each_member's_sign": {"agree": 2, "disagree": 0}, "on_each_pair's_order": {"agree": 0, "disagree": 0, "too_close_to_tell": 1}}, "all methods": {"on_each_member's_sign": {"agree": 2, "disagree": 0}, "on_each_pair's_order": {"agree": 0, "disagree": 0, "too_close_to_tell": 1}}, "HSE06-D3(BJ) against r²SCAN+rVV10": {"on_each_member's_sign": {"agree": 2, "disagree": 0}, "on_each_pair's_order": {"agree": 0, "disagree": 0, "too_close_to_tell": 1}, "mean_difference": 0.055, "mean_absolute_difference_as_percent_of_the_mean_size": 6.9, "mean_absolute_difference_in_changes_between_members_as_percent_of_their_mean_size": null}, "rev-vdW-DF2 against r²SCAN+rVV10": {"on_each_member's_sign": {"agree": 2, "disagree": 0}, "on_each_pair's_order": {"agree": 0, "disagree": 0, "too_close_to_tell": 1}, "mean_difference": -0.045, "mean_absolute_difference_as_percent_of_the_mean_size": 5.6, "mean_absolute_difference_in_changes_between_members_as_percent_of_their_mean_size": null}, "RPBE against r²SCAN+rVV10": {"on_each_member's_sign": {"agree": 2, "disagree": 0}, "on_each_pair's_order": {"agree": 0, "disagree": 0, "too_close_to_tell": 1}, "mean_difference": 0.05, "mean_absolute_difference_as_percent_of_the_mean_size": 12.5, "mean_absolute_difference_in_changes_between_members_as_percent_of_their_mean_size": null}}}, {"quantity": "the largest rise on the whole way from the reactants to the products, any desorption included, in eV", "methods_and_checks": ["Plane-wave PAW DFT on slabs in VASP 6.6.1, with no zero-point terms. A learned potential proposed the structures, r²SCAN+rVV10 converged them, and any other method is a single point on those. This sort of step missed our check against measurements. Against 4 measured apparent activation energies, of silanes with silica's OH and of water with Al–CH₃, with zero-point terms added, r²SCAN+rVV10 was off by 0.27 eV on average (31% of their mean size), and too low in 2. On the same structures the error was 0.26 eV (30%) in HSE06-D3(BJ), 0.28 eV (33%) in rev-vdW-DF2, 0.48 eV (56%) in RPBE. Of 5 differences over 0.3 eV between those cases, r²SCAN+rVV10 had the right sign in 3, and was off by 0.45 eV (55%) on average. One reference was measured in supercritical CO₂, and one is our slope through two measured rates. No barrier of a metal precursor, or on a nitride, was checked. As a rough test of energies, one molecule's ligand exchanges in r²SCAN+rVV10 released this share of a whole cycle's measured heat, which includes the film's condensation: 72% for Al₂O₃. These checks, and any counts of repeated searches, are from calculations in our DFT code, another code. On our DFT code's structures for 81 cases, VASP's barriers and energies differed from that code's by a mean 0.016 eV in r²SCAN+rVV10 (1.4% of their mean size), by 0.009 eV or less in HSE06-D3(BJ) and RPBE (under 1%), and by 0.031 eV in rev-vdW-DF2 (3%). In the 38 quickest of 64 cases that were repeated whole, r²SCAN+rVV10's values differed by a median 0.013 eV (1%). But three of those searches ended with another path or site, and had values up to fourfold, or 1.5 eV, apart. RPBE has no dispersion term, so can put a state that dispersion binds, as it does a large adsorbed molecule, far too high. The methods' agreement is therefore also counted without it."], "members": [{"member": "0", "r²SCAN+rVV10": 0.81, "HSE06-D3(BJ)": 0.85, "rev-vdW-DF2": 0.78, "RPBE": 1.55}, {"member": "1", "r²SCAN+rVV10": 0.79, "HSE06-D3(BJ)": 0.86, "rev-vdW-DF2": 0.73, "RPBE": 0.74}], "agreement": {"margin": 0.03, "all methods but RPBE": {"on_each_member's_sign": {"agree": 2, "disagree": 0}, "on_each_pair's_order": {"agree": 0, "disagree": 0, "too_close_to_tell": 1}}, "all methods": {"on_each_member's_sign": {"agree": 2, "disagree": 0}, "on_each_pair's_order": {"agree": 0, "disagree": 0, "too_close_to_tell": 1}}, "HSE06-D3(BJ) against r²SCAN+rVV10": {"on_each_member's_sign": {"agree": 2, "disagree": 0}, "on_each_pair's_order": {"agree": 0, "disagree": 0, "too_close_to_tell": 1}, "mean_difference": 0.055, "mean_absolute_difference_as_percent_of_the_mean_size": 6.9, "mean_absolute_difference_in_changes_between_members_as_percent_of_their_mean_size": null}, "rev-vdW-DF2 against r²SCAN+rVV10": {"on_each_member's_sign": {"agree": 2, "disagree": 0}, "on_each_pair's_order": {"agree": 0, "disagree": 0, "too_close_to_tell": 1}, "mean_difference": -0.045, "mean_absolute_difference_as_percent_of_the_mean_size": 5.6, "mean_absolute_difference_in_changes_between_members_as_percent_of_their_mean_size": null}, "RPBE against r²SCAN+rVV10": {"on_each_member's_sign": {"agree": 2, "disagree": 0}, "on_each_pair's_order": {"agree": 0, "disagree": 0, "too_close_to_tell": 1}, "mean_difference": 0.345, "mean_absolute_difference_as_percent_of_the_mean_size": 49.4, "mean_absolute_difference_in_changes_between_members_as_percent_of_their_mean_size": null}}}, {"quantity": "the reaction energy, in eV", "methods_and_checks": ["Plane-wave PAW DFT on slabs in VASP 6.6.1, with no zero-point terms. A learned potential proposed the structures, r²SCAN+rVV10 converged them, and any other method is a single point on those. This sort of step missed our check against measurements. Against 4 measured apparent activation energies, of silanes with silica's OH and of water with Al–CH₃, with zero-point terms added, r²SCAN+rVV10 was off by 0.27 eV on average (31% of their mean size), and too low in 2. On the same structures the error was 0.26 eV (30%) in HSE06-D3(BJ), 0.28 eV (33%) in rev-vdW-DF2, 0.48 eV (56%) in RPBE. Of 5 differences over 0.3 eV between those cases, r²SCAN+rVV10 had the right sign in 3, and was off by 0.45 eV (55%) on average. One reference was measured in supercritical CO₂, and one is our slope through two measured rates. No barrier of a metal precursor, or on a nitride, was checked. As a rough test of energies, one molecule's ligand exchanges in r²SCAN+rVV10 released this share of a whole cycle's measured heat, which includes the film's condensation: 72% for Al₂O₃. These checks, and any counts of repeated searches, are from calculations in our DFT code, another code. On our DFT code's structures for 81 cases, VASP's barriers and energies differed from that code's by a mean 0.016 eV in r²SCAN+rVV10 (1.4% of their mean size), by 0.009 eV or less in HSE06-D3(BJ) and RPBE (under 1%), and by 0.031 eV in rev-vdW-DF2 (3%). In the 38 quickest of 64 cases that were repeated whole, r²SCAN+rVV10's values differed by a median 0.013 eV (1%). But three of those searches ended with another path or site, and had values up to fourfold, or 1.5 eV, apart. RPBE has no dispersion term, so can put a state that dispersion binds, as it does a large adsorbed molecule, far too high. The methods' agreement is therefore also counted without it."], "members": [{"member": "0", "r²SCAN+rVV10": -3.03, "HSE06-D3(BJ)": -3.11, "rev-vdW-DF2": -2.81, "RPBE": -1.6}, {"member": "1", "r²SCAN+rVV10": -1.51, "HSE06-D3(BJ)": -1.44, "rev-vdW-DF2": -1.47, "RPBE": -2.33}], "agreement": {"margin": 0.03, "all methods but RPBE": {"on_each_member's_sign": {"agree": 2, "disagree": 0}, "on_each_pair's_order": {"agree": 1, "disagree": 0}}, "all methods": {"on_each_member's_sign": {"agree": 2, "disagree": 0}, "on_each_pair's_order": {"agree": 0, "disagree": 1}}, "HSE06-D3(BJ) against r²SCAN+rVV10": {"on_each_member's_sign": {"agree": 2, "disagree": 0}, "on_each_pair's_order": {"agree": 1, "disagree": 0}, "mean_difference": -0.005, "mean_absolute_difference_as_percent_of_the_mean_size": 3.3, "mean_absolute_difference_in_changes_between_members_as_percent_of_their_mean_size": 9.9}, "rev-vdW-DF2 against r²SCAN+rVV10": {"on_each_member's_sign": {"agree": 2, "disagree": 0}, "on_each_pair's_order": {"agree": 1, "disagree": 0}, "mean_difference": 0.13, "mean_absolute_difference_as_percent_of_the_mean_size": 5.7, "mean_absolute_difference_in_changes_between_members_as_percent_of_their_mean_size": 11.8}, "RPBE against r²SCAN+rVV10": {"on_each_member's_sign": {"agree": 2, "disagree": 0}, "on_each_pair's_order": {"agree": 0, "disagree": 1}, "mean_difference": 0.305, "mean_absolute_difference_as_percent_of_the_mean_size": 49.6, "mean_absolute_difference_in_changes_between_members_as_percent_of_their_mean_size": 148.0}}}]}